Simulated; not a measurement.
{"material": "amorphous SiO₂/largely crystalline HfO₂ with an oxide layer of Li, at 10.9×10¹⁴ cations/cm²", "family": "thinner and thicker dipole layers between amorphous silica and largely crystalline hafnia", "design": {"dopant": "Li", "codopant": null, "share": 50, "cations": 12}, "added_cations_1e14_per_cm2": {"Li": 10.88}, "method": "Learned potentials made this structure. NEP89 quenched the two films, and PET-MAD relaxed them, and then, with every mass set to 25 u, melted the middle of the stack at 5000 K, held it at 3200 K for 4.5 ps, cooled it to 1400 K in 9 ps and then to 100 K, and relaxed it. r²SCAN at 500 eV (PAW, Γ point, dipole correction) then relaxed it for up to 12 steps, towards 0.12 eV/Å. Atoms tagged 0 stayed where the potentials put them, and those tagged 2 moved as one body. The undoped stacks' and crystalline oxides' values were calculated beforehand in the DFT code, with the same PAW files. A threshold shift is the vacuum step of a blank, which is the same stack with a layer of HfO₂, less this stack's. The blank's layer has as many cations as this one. What HSE06 adds to the blank is taken from a blank with eight. No cell was tested for whether bonds still join the silica to the hafnia.", "check_against_measurements": "At this dose the method failed its check. With La, Al and Y, mean shifts from the blank were 0.37 V off, where predicting no shift gives 0.29, though the three came out in the measured order. From the stack with no layer, which wasn't the check's zero, they were 0.20 V off. The measured values were interpolated or scaled from other doses, and the other elements and quantities are unchecked at this one. No measured shift was compared for Li.", "limits": "There is no silicon channel, gate metal or fixed charge, and the layer was put at the interface by hand. The potentials have no explicit long-range electrostatics. PET-MAD's energies favour large dipoles more than r²SCAN's do, so it probably exaggerates differences between layers. The slab's free faces can set its gap. The melt's height is fixed by an assumed volume for each oxide, which the added thickness mostly repeats.", "note": "This is one small glass. Its step scatters from glass to glass by 0.6 to 1.2 V, depending on the layer, so only the mean of many is a prediction. A state's shares are as the DFT code divides it among the atoms, and another division would give other shares.", "zero_of_the_shifts": "The blank only adds HfO₂ to HfO₂, which should shift nothing, yet its vacuum step lies 0.41 ± 0.05 V from that of the stack with no layer, for an unknown cause. So the zero of these shifts is unsure by about that much, and those from the blank were mostly more negative than the measured ones.", "threshold_shift_of_all_cells_V": {"mean": -1.073, "standard_error": 0.085, "cells": 125, "mean_from_the_stack_with_no_layer": -0.671}, "r2SCAN": {"vacuum_step_hafnia_less_silica_eV": 0.302, "slab_gap_eV": 3.708, "highest_filled_state_shares": {"O": 0.94, "Si": 0.0, "Hf": 0.05, "Li": 0.01}, "lowest_empty_state_shares": {"O": 0.68, "Si": 0.24, "Hf": 0.01, "Li": 0.07}, "threshold_shift_V": -2.058, "largest_force_left_eV_per_angstrom": 0.079, "dopants": {"Li": {"effective_coordination_number": 2.75, "oxygen_bond_angstrom": 1.913, "share_of_its_oxygens_on_Si": 0.6, "share_of_its_oxygens_on_Hf": 0.52}}, "Si_O_Si_bridges": 43, "oxygens_on_one_Si": 10, "O_O_bonds": 0}, "structure_from_the_learned_potentials": {"cell_angstrom": [10.5, 10.5, 28.0], "elements": "O O O O O O O O O Si O O Si Si O Si Si Si O O O O O O O Si O O O O O Si O O O O O O O O O O Si Si Si O Si O O O Si O O O Si Si O O Si Si Si O Si O Si Si O O Si O Si Si O Hf O O Hf Hf Hf O O Hf Hf O O O O Hf O O O O Hf Hf Hf Hf Hf O O O O Hf Hf O O O Hf O Hf O O O Hf Hf O O Hf O O Hf O Hf O O O Hf Hf O O O O O O Hf O O O O O O O O O O O O Li Li Li Li Li O O Li O Li Li Li O Li Li Li", "tags": "011011101101010001010010001001110010000111001101111111010001000001001111211122121221111211221111112221122222122211212222221212211111221222121111111111111111111111", "positions_angstrom": [[2.528, 2.356, 7.829], [3.971, 8.86, 9.657], [0.135, 1.448, 13.065], [9.384, 2.866, 5.556], [10.223, 6.722, 12.219], [3.328, 4.135, 15.194], [0.055, 8.486, 15.262], [5.701, 1.542, 8.214], [3.926, 1.723, 10.049], [2.353, 8.678, 9.561], [9.777, 0.232, 5.826], [1.526, 8.29, 10.942], [1.121, 2.605, 8.603], [9.54, 0.551, 12.231], [4.651, 5.591, 5.286], [5.046, 5.304, 8.441], [5.757, 1.38, 6.602], [2.509, 1.067, 10.366], [10.267, 6.33, 7.642], [8.09, 1.042, 12.893], [6.161, 8.542, 7.944], [0.676, 4.146, 8.446], [5.18, 6.346, 12.346], [8.3, 8.687, 6.274], [2.06, 7.514, 8.427], [2.782, 2.344, 6.21], [4.527, 8.675, 14.185], [6.246, 7.569, 5.501], [6.214, 5.723, 7.409], [9.405, 0.558, 10.674], [1.985, 10.292, 9.439], [9.085, 6.43, 11.022], [2.756, 3.814, 5.522], [6.211, 10.37, 6.127], [6.357, 1.853, 10.864], [10.495, 1.789, 7.762], [9.468, 9.701, 8.28], [2.093, 6.323, 6.117], [4.251, 1.66, 5.988], [2.432, 0.822, 11.946], [1.304, 2.142, 10.106], [6.354, 8.228, 10.582], [6.706, 8.83, 6.447], [8.045, 3.649, 6.143], [5.978, 9.347, 13.935], [5.653, 0.2, 12.997], [3.29, 5.213, 6.105], [7.64, 6.175, 11.657], [2.597, 1.178, 14.351], [4.85, 6.561, 9.378], [1.969, 4.549, 14.363], [5.402, 3.94, 9.36], [6.929, 8.279, 13.085], [9.353, 7.953, 10.438], [1.117, 7.121, 7.156], [6.538, 1.535, 12.508], [1.428, 1.684, 5.562], [7.371, 4.934, 5.314], [9.78, 4.975, 8.408], [1.743, 1.784, 13.16], [6.162, 5.963, 5.804], [6.855, 2.518, 6.166], [9.676, 9.382, 6.71], [8.59, 4.231, 7.583], [10.389, 1.69, 6.13], [5.367, 8.094, 9.306], [3.717, 4.89, 7.635], [0.492, 8.458, 6.464], [6.411, 7.249, 11.938], [9.339, 5.282, 9.936], [5.382, 2.298, 9.62], [0.022, 8.267, 11.594], [3.513, 9.086, 22.714], [3.509, 4.244, 17.28], [0.013, 5.528, 18.977], [2.106, 6.118, 13.929], [1.764, 2.685, 22.283], [1.765, 7.934, 22.281], [0.03, 4.302, 17.187], [7.016, 6.645, 22.65], [3.48, 0.295, 19.094], [3.513, 5.27, 21.183], [5.264, 7.933, 22.282], [8.667, 3.004, 16.802], [10.438, 2.843, 18.695], [5.314, 5.627, 16.96], [8.725, 5.517, 17.046], [0.018, 0.02, 21.182], [1.91, 3.414, 13.106], [5.163, 0.318, 17.106], [0.012, 3.836, 22.707], [5.263, 9.4, 20.894], [1.672, 1.649, 18.621], [5.27, 1.706, 18.548], [5.271, 6.899, 18.594], [0.047, 9.331, 17.01], [7.035, 4.24, 17.403], [6.982, 8.03, 18.815], [0.015, 6.646, 22.65], [3.516, 1.396, 22.656], [1.765, 4.149, 20.892], [6.963, 9.503, 17.309], [3.54, 9.518, 17.542], [8.767, 9.404, 20.89], [1.767, 1.423, 20.702], [8.768, 6.675, 20.696], [8.764, 2.683, 22.276], [0.015, 9.088, 22.707], [8.817, 1.606, 18.513], [7.012, 3.834, 22.703], [5.261, 1.421, 20.696], [7.016, 1.394, 22.647], [8.76, 6.923, 18.524], [1.803, 6.9, 18.58], [5.264, 6.672, 20.698], [6.938, 9.654, 15.191], [5.263, 2.684, 22.277], [8.764, 4.153, 20.888], [8.77, 1.424, 20.694], [0.014, 5.269, 21.181], [1.767, 6.671, 20.698], [7.015, 0.018, 21.181], [10.5, 0.315, 19.039], [3.514, 3.837, 22.709], [2.048, 8.24, 16.969], [7.014, 5.27, 21.181], [3.514, 0.019, 21.187], [0.044, 8.022, 18.578], [5.338, 3.088, 16.884], [6.992, 5.494, 19.021], [3.538, 2.779, 18.73], [3.554, 8.066, 18.964], [1.767, 9.398, 20.89], [8.766, 7.936, 22.278], [7.056, 0.272, 18.953], [3.514, 6.644, 22.653], [0.015, 1.395, 22.653], [5.262, 4.151, 20.887], [3.568, 5.512, 18.996], [7.015, 9.086, 22.707], [7.042, 2.799, 18.802], [8.598, 8.297, 16.97], [8.889, 0.313, 16.908], [5.2, 8.31, 17.029], [10.063, 9.458, 12.564], [6.036, 2.825, 13.303], [8.476, 9.588, 9.755], [4.958, 7.169, 15.596], [10.345, 0.409, 9.172], [3.635, 10.398, 13.48], [4.75, 2.841, 14.812], [1.806, 5.542, 17.114], [1.772, 0.252, 17.098], [8.686, 8.569, 14.98], [1.742, 2.993, 17.037], [8.6, 1.578, 15.492], [3.62, 6.97, 13.154], [1.69, 7.539, 15.296], [0.483, 4.473, 15.099], [5.747, 4.511, 12.449], [1.988, 1.601, 15.896], [0.132, 6.252, 14.094]]}, "structure_after_r2SCAN": {"cell_angstrom": [10.5, 10.5, 28.0], "elements": "O O O O O O O O O Si O O Si Si O Si Si Si O O O O O O O Si O O O O O Si O O O O O O O O O O Si Si Si O Si O O O Si O O O Si Si O O Si Si Si O Si O Si Si O O Si O Si Si O Hf O O Hf Hf Hf O O Hf Hf O O O O Hf O O O O Hf Hf Hf Hf Hf O O O O Hf Hf O O O Hf O Hf O O O Hf Hf O O Hf O O Hf O Hf O O O Hf Hf O O O O O O Hf O O O O O O O O O O O O Li Li Li Li Li O O Li O Li Li Li O Li Li Li", "tags": "011011101101010001010010001001110010000111001101111111010001000001001111211122121221111211221111112221122222122211212222221212211111221222121111111111111111111111", "positions_angstrom": [[2.528, 2.356, 7.829], [3.985, 8.86, 9.661], [0.22, 1.442, 13.008], [9.384, 2.866, 5.556], [10.265, 6.721, 12.211], [3.492, 4.056, 15.072], [0.218, 8.358, 15.151], [5.701, 1.542, 8.214], [3.938, 1.754, 10.035], [2.368, 8.68, 9.553], [9.777, 0.232, 5.826], [1.545, 8.317, 10.934], [1.121, 2.605, 8.603], [9.597, 0.563, 12.201], [4.651, 5.591, 5.286], [5.046, 5.304, 8.441], [5.757, 1.38, 6.602], [2.54, 1.047, 10.315], [10.267, 6.33, 7.642], [8.163, 1.082, 12.853], [6.161, 8.542, 7.944], [0.676, 4.146, 8.446], [5.218, 6.33, 12.334], [8.3, 8.687, 6.274], [2.06, 7.514, 8.427], [2.782, 2.344, 6.21], [4.645, 8.655, 14.144], [6.246, 7.569, 5.501], [6.214, 5.723, 7.409], [9.448, 0.548, 10.644], [2.018, 10.288, 9.359], [9.128, 6.427, 11.019], [2.756, 3.814, 5.522], [6.211, 10.37, 6.127], [6.391, 1.842, 10.833], [10.495, 1.789, 7.762], [9.468, 9.701, 8.28], [2.093, 6.323, 6.117], [4.251, 1.66, 5.988], [2.468, 0.728, 11.874], [1.316, 2.112, 10.09], [6.381, 8.2, 10.566], [6.706, 8.83, 6.447], [8.045, 3.649, 6.143], [6.1, 9.318, 13.89], [5.76, 0.152, 12.928], [3.29, 5.213, 6.105], [7.68, 6.151, 11.618], [2.688, 1.106, 14.271], [4.838, 6.565, 9.365], [2.125, 4.466, 14.26], [5.417, 3.943, 9.338], [7.024, 8.237, 13.034], [9.389, 7.95, 10.429], [1.117, 7.121, 7.156], [6.598, 1.522, 12.476], [1.428, 1.684, 5.562], [7.371, 4.934, 5.314], [9.78, 4.975, 8.408], [1.84, 1.726, 13.089], [6.162, 5.963, 5.804], [6.855, 2.518, 6.166], [9.676, 9.382, 6.71], [8.59, 4.231, 7.583], [10.389, 1.69, 6.13], [5.376, 8.09, 9.311], [3.717, 4.89, 7.635], [0.492, 8.458, 6.464], [6.459, 7.209, 11.916], [9.37, 5.276, 9.933], [5.403, 2.307, 9.617], [0.047, 8.272, 11.599], [3.692, 8.99, 22.594], [3.674, 4.154, 17.179], [0.194, 5.432, 18.853], [2.225, 6.034, 13.827], [1.943, 2.589, 22.164], [1.944, 7.838, 22.161], [0.197, 4.204, 17.098], [7.195, 6.549, 22.53], [3.655, 0.206, 18.97], [3.692, 5.174, 21.063], [5.444, 7.837, 22.162], [8.835, 2.903, 16.692], [10.61, 2.746, 18.585], [5.49, 5.533, 16.833], [8.9, 5.421, 16.928], [0.197, -0.076, 21.063], [2.064, 3.343, 12.984], [5.333, 0.226, 16.996], [0.191, 3.74, 22.587], [5.442, 9.304, 20.774], [1.854, 1.548, 18.511], [5.439, 1.614, 18.436], [5.446, 6.804, 18.482], [0.228, 9.228, 16.901], [7.21, 4.138, 17.3], [7.151, 7.942, 18.715], [0.194, 6.55, 22.53], [3.695, 1.3, 22.536], [1.944, 4.053, 20.772], [7.129, 9.403, 17.222], [3.714, 9.419, 17.43], [8.946, 9.308, 20.77], [1.946, 1.327, 20.582], [8.947, 6.579, 20.576], [8.943, 2.587, 22.157], [0.194, 8.992, 22.588], [8.998, 1.505, 18.402], [7.191, 3.738, 22.583], [5.44, 1.325, 20.576], [7.195, 1.298, 22.527], [8.927, 6.827, 18.407], [1.978, 6.808, 18.468], [5.443, 6.576, 20.578], [7.101, 9.636, 15.103], [5.442, 2.588, 22.157], [8.943, 4.057, 20.769], [8.949, 1.328, 20.574], [0.193, 5.173, 21.062], [1.946, 6.576, 20.578], [7.194, -0.078, 21.061], [10.676, 0.216, 18.921], [3.694, 3.741, 22.59], [2.215, 8.151, 16.866], [7.192, 5.174, 21.062], [3.694, -0.077, 21.067], [0.21, 7.921, 18.46], [5.504, 2.989, 16.77], [7.167, 5.406, 18.897], [3.715, 2.694, 18.622], [3.733, 7.977, 18.851], [1.946, 9.302, 20.77], [8.945, 7.84, 22.158], [7.24, 0.184, 18.832], [3.693, 6.549, 22.534], [0.194, 1.299, 22.534], [5.441, 4.055, 20.767], [3.742, 5.421, 18.869], [7.194, 8.99, 22.587], [7.216, 2.709, 18.692], [8.757, 8.201, 16.856], [9.094, 0.218, 16.787], [5.382, 8.211, 16.918], [10.07, 9.464, 12.556], [6.063, 2.782, 13.285], [8.498, 9.6, 9.781], [5.154, 7.034, 15.528], [10.392, 0.39, 9.16], [3.731, 10.317, 13.447], [4.897, 2.726, 14.847], [1.978, 5.465, 16.984], [1.938, 0.157, 16.984], [8.846, 8.542, 14.908], [1.921, 2.908, 16.94], [8.726, 1.485, 15.419], [3.69, 7.009, 13.136], [1.818, 7.37, 15.261], [0.646, 4.358, 14.993], [5.568, 4.476, 12.627], [2.05, 1.516, 15.804], [0.24, 6.139, 14.058]]}, "run_times": ["melt and quench of 2 cells with the learned potential PET-MAD, 64 runs (162 atoms): 2,382 to 5,534 s each on 4 vCPUs (AMD EPYC, Intel Xeon).", "r²SCAN relaxation, 125 runs (162 atoms): 84 to 815 s each on 16 vCPUs (AMD EPYC, Intel Xeon).", "HSE06 single point, 4 runs (162 atoms): 413 to 590 s each on 16 vCPUs (AMD EPYC)."]}